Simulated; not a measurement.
{"formula": "Ba2PtZrO6", "space_group": "Fm-3m", "property": "electronic permittivity and Born charges", "method": {"name": "HSE06 perturbation theory, with the ions held, on the structure from r²SCAN", "program": "dft", "known_error": "In our tests of HSE06 on 19 crystals without moments, the electronic permittivity was typically 2% from the measured one, and at worst 35% too low."}, "notes": ["The indices and the reflectance, at normal incidence, hold well below the gap and above the vibrations, and the polarisability is by Clausius and Mossotti's relation.", "Tensors have x along a and y in the plane of a and b, and a Born tensor is that of the atom at its site's listed position, with a row for each direction of the field.", "The structure's stability wasn't tested in HSE06.", "The values leave out spin–orbit coupling.", "The remaining notes are on the crystal's structure and ground state.", "In our tests on compounds of Rh, Ir, Pd, Pt or Au with oxygen or a halogen, the gap in r²SCAN was typically 30 to 50% narrower than HSE06's, which may itself be too wide.", "With spin–orbit coupling a gap in r²SCAN is usually too narrow, so it needn't be nearer the real one than the gap without."], "values": {"electronic_permittivity": 5.09, "refractive_index": 2.26, "principal_refractive_indices": [2.256, 2.256, 2.256], "birefringence": 0.0, "reflectance_below_the_gap": 0.149, "electronic_polarisability_Å3_per_formula_unit": 19.1, "electronic_permittivity_tensor": [[5.09, 0, 0], [0, 5.09, 0], [0, 0, 5.09]], "born_charges_e": [{"site": "Ba", "mean": 2.78}, {"site": "Pt", "mean": 3.47}, {"site": "Zr", "mean": 6.89}, {"site": "O", "mean": -2.66, "tensor": [[-4.73, 0, 0], [0, -1.62, 0], [0, 0, -1.62]]}]}, "structure": {"cell": {"a": 8.211}, "sites": [["Ba", "8c", 0.25, 0.25, 0.25], ["Pt", "4a", 0, 0, 0], ["Zr", "4b", 0.5, 0.5, 0.5], ["O", "24e", 0.2464, 0, 0]], "relaxed_in": "r²SCAN", "starting_structure": "a calculated one from the Alexandria database"}, "ground_state": {"method": "r²SCAN", "program": "dft", "energy_above_hull_meV_per_atom": 0, "magnetic_order": "none"}, "run_times": {"this_property": ["HSE06 single point (10 atoms, 3×3×3 k-mesh): 5 s on 16 vCPUs (AMD EPYC).", "HSE06 DFPT permittivity and Born charges with their ground state (10 atoms, 3×3×3 k-mesh, further k-points of its own for the field's response): 42 s on 16 vCPUs (Intel Xeon).", "Together these used 13 vCPU-minutes."]}}